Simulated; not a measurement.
{"formula": "Cd(HF2)2", "space_group": "Fddd", "property": "orbital make-up of the electronic states", "method": {"name": "r²SCAN, with Löwdin's projections of the states", "program": "our DFT code", "known_error": "In our tests on 61 crystals, our DFT code and VASP agreed within 0.05 eV on a centre and 1 point on a share nine times in ten, but another choice of orbitals often changes a share by 10 to 60% of itself, and typically moves a centre by 0.1 eV, or by 0.3 for an early metal's d and 0.7 for a metal's p."}, "notes": ["Our DFT code projects the states on free atoms' orbitals, made orthogonal by Löwdin's method, and our own script averages over energy, so counts and shares are approximate.", "A shell's centre is the mean energy of the middle 80% of its filled states, over all its element's atoms, and its marks are the means around their 10% and 90% points. Its count includes its share of the bonds, so a formally empty shell has one too.", "What a shell has below the lowest energy that is counted, as in the 2s bands of N, O and F, is left out, so its count can be short.", "In our tests against measurement (in arXiv:1505.05245 and arXiv:2007.11150), r²SCAN put the d states of Zn and Cd 1.6 to 3.2 eV too high.", "Energies are from the valence-band top, and states are counted down to −12 eV, or −17 for Cd 4d. A shell may have gaps between its marks, so its centre is a mean and needn't be a level. Weight in a distant band can pull a mark far out, and the centre too.", "The shares of the highest filled and the lowest empty state are means over any states that are degenerate with them. Those within 0.3 eV can differ, since a flatter band nearby can outweigh that state.", "The remaining notes are on the crystal's structure and ground state.", "The gap of a halide in r²SCAN is typically 25 to 35% too narrow, by our tests."], "caution": "Some of these results are doubtful; see the notes after them.", "structure": {"origin_choice": 2, "cell": {"a": 5.516, "b": 9.991, "c": 10.383}, "sites": [["Cd", "8a", 0.125, 0.125, 0.125], ["H", "16g", 0.125, 0.125, 0.5049], ["F", "32h", 0.0361, 0.3041, 0.9924]], "relaxed_in": "r²SCAN", "starting_structure": "a calculated one, made by putting other elements into a structure from the Materials Project or the Crystallography Open Database and relaxing it with the learned potential PET-OMat"}, "values": {"filled_shells": {"Cd 4d": {"electrons_per_atom": 10.0, "centre_eV": -3.99, "lower_mark_eV": -4.8, "upper_mark_eV": -1.7}, "H 1s": {"electrons_per_atom": 0.3, "centre_eV": -5.36, "lower_mark_eV": -6.1, "upper_mark_eV": -3.0}, "F 2p": {"electrons_per_atom": 5.7, "centre_eV": -1.53, "lower_mark_eV": -5.1, "upper_mark_eV": -0.2}}, "shares_within_0.3_eV_of_the_valence_band_top_percent": {"F 2p": 88, "Cd 4d": 12}, "shares_within_0.3_eV_of_the_conduction_band_bottom_percent": {"H 1s": 11, "F 2p": 3, "the rest": 87}, "shares_of_the_highest_filled_state_percent": {"F 2p": 86, "Cd 4d": 14}, "shares_of_the_lowest_empty_state_percent": {"H 1s": 11, "F 2p": 1, "the rest": 88}}, "ground_state": {"method": "r²SCAN", "program": "our DFT code", "energy_above_hull_meV_per_atom": 0, "magnetic_order": "none"}, "notes_on_the_results": {"notes": ["The rest of the states lies in shells that aren't named, such as most elements' outer s, or in no orbital, as between the atoms. At the conduction-band bottom it is so large that the named shells are a poor description. Most metals' empty p shells aren't projected on, so their neighbours' counts and shares take in part of that weight."]}, "run_times": {"this_property": ["Our DFT code, r²SCAN single point with density of states (14 atoms, 6×6×6 k-mesh, 13×13×13 k-mesh for the density of states): 12 s on 16 vCPUs (AMD EPYC)."]}}